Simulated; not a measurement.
{"formula": "NiSO4·H2O", "space_group": "C2/c", "property": "relaxed structure and ground state", "method": {"name": "optB86b-vdW", "program": "VASP 6.6.1", "in_general": "The crystal is relaxed with density functional theory in VASP, a plane-wave PAW code, using optB86b-vdW, a nonlocal van der Waals functional, with spin. DFT starts from a learned potential's guess (PET-MAD or PET-OMat) where that lies near the starting structure, and from the starting structure too where the guess goes far. A few collinear magnetic orders are tried wherever a moment survives, and the relaxation keeps the starting symmetry unless such an order lowers it. All this is at 0 K, for perfectly ordered crystals, without zero-point energy, spin–orbit coupling or a Hubbard U. VASP gives the energies, forces and stresses, and our own optimiser moves the atoms and the cell, with the stress corrected for the finite cutoff.", "caveats": ["This functional's exchange is a GGA's, which makes a magnetic insulator's gap far too narrow, or closes it. In our test rev-vdW-DF2 gave NiCl₂ 1.0 eV, where HSE06 gave 4.2."]}, "notes": ["This functional's exchange is a GGA's, which makes a magnetic insulator's gap far too narrow, or closes it. In our test rev-vdW-DF2 gave NiCl₂ 1.0 eV, where HSE06 gave 4.2."], "structure": {"cell": {"a": 6.759, "b": 7.664, "c": 7.39, "beta": 117.21}, "sites": [["Ni", "4c", 0.25, 0.25, 0], ["H", "8f", 0.0891, 0.0452, 0.7033], ["S", "4e", 0, 0.4099, 0.25], ["O", "4e", 0, 0.878, 0.25], ["O", "8f", 0.0104, 0.3003, 0.0892], ["O", "8f", 0.2041, 0.4757, 0.8401]], "relaxed_in": "optB86b-vdW", "starting_structure": "a measured one from the Crystallography Open Database", "before_relaxation": {"space_group": "C2/c", "cell": {"a": 6.804, "b": 7.618, "c": 7.399, "beta": 117.01}, "sites": [["Ni", "4c", 0.25, 0.25, 0], ["H", "8f", 0.065, 0.055, 0.706], ["S", "4e", 0, 0.4076, 0.25], ["O", "4e", 0, 0.8806, 0.25], ["O", "8f", 0.0178, 0.2977, 0.0953], ["O", "8f", 0.1995, 0.4789, 0.8445]]}}, "values": {"volume_Å3_per_atom": 9.46, "density_g_per_cm3": 3.37, "formation_energy_eV_per_atom": -1.185, "band_gap_eV": 1.52, "least_direct_gap_eV": 1.53, "magnetic_order": "antiferromagnetic", "net_spin_moment_μB_per_formula_unit": 0.0, "largest_atomic_spin_moment_μB": 1.59}, "measured": ["Measured at 113 K: a = 6.804 Å, b = 7.618 Å, c = 7.399 Å and β = 117.01° (Talla et al., American Mineralogist 105, 1472, 2020; COD 9017870). The relaxed volume is 0.4% smaller. In the measured cell, the relaxed fractional coordinates put every atom but H within 0.06 Å of its measured place, and every H within 0.19 Å. A measured place of H is often rough, above all where it was found with X-rays, which hardly see H and put it too near the atom that it is bonded to."], "notes_on_the_results": {"notes": ["Relaxed NiSO₄·H₂O: space group C2/c, 18 atoms in the primitive cell, 9.46 Å³ per atom, 3.37 g/cm³", "Neighbours: Ni has 6 O (4 at 2.04 and 2 at 2.09 Å) [NiO₆ octahedron, angles 85 to 95°]. H has 1 O at 1.01 Å, and faces 1 O at 1.66 Å (O–H···O 160°). S has 4 O (2 at 1.48 and 2 at 1.51 Å). O1 has 2 H at 1.01 Å (109° apart) and 2 Ni at 2.09 Å (Ni–O–Ni 124°). O2 has 1 S at 1.48 Å and 1 Ni at 2.04 Å (S–O–Ni 134°). O3 has 1 S at 1.51 Å and 1 Ni at 2.04 Å (S–O–Ni 128°). The shortest Ni–Ni distance is 3.70 Å.", "DFT ends in this structure both from the starting structure and from a learned potential's guess.", "Formation energy: −1.185 eV per atom, from ferromagnetic fcc Ni (space group Fm-3m), H₂ molecules, orthorhombic S₈ (space group Fddd) and O₂ molecules.", "Magnetism: antiferromagnetic, with no net moment. Spins are opposed in all of the Ni–Ni pairs at 3.70 Å and in none at 5.11 Å. The spins form alternating (001) layers, 3.3 Å apart. The moments within atomic spheres, whose radii are about 0.4 of each atom's shortest bond and so grow with it, are Ni ±1.59, O3 ±0.04 μB.", "No state is clearly lower than this one, of those found from ten collinear starts. On the structure relaxed from parallel spins, rougher runs with fewer k-points give the states these energies in meV per Ni, by the share of Ni–Ni pairs that are opposed: all at 3.69 Å and half at 5.11 Å, −7.4; this order (all at 3.69 Å and none at 5.11 Å), −6.0; all at 3.69 Å and all at 5.11 Å, −5.7; half at 3.69 Å and half at 5.11 Å, −3.6; parallel, 0. With each relaxed and with the full k-points, this state lies 6.4 meV per Ni below parallel spins. The list leaves out further states, from −1.9 up.", "Band gap (optB86b-vdW): 1.52 eV, indirect, from the zone-boundary point k = (0.5, 0.5, −0.5) to the zone-boundary point k = (1, 0, −0.5). The least direct gap is 1.53 eV, at the zone-boundary point k = (0.5, 0.5, −0.5). Here k is in the reciprocal axes of the conventional cell."]}, "run_times": {"this_calculation": ["VASP, optB86b-vdW single point, 19 runs: from 28 s (18 atoms, 32 k-points, light settings) to 10 min (36 atoms, 64 k-points, spin-polarised) on 32 vCPUs, summing to 40 min.", "The learned potential PET-OMat, finite-difference Hessian to precondition DFT's relaxation, 4 runs: from 8 s (18 atoms) to 14 s (36 atoms) on 4 vCPUs (AMD EPYC), summing to 48 s.", "VASP, optB86b-vdW relaxation, 4 runs (spin-polarised): from 3.0 min (18 atoms, 32 k-points, 4 steps) to 24 min (36 atoms, 64 k-points, 3 steps) on 32 vCPUs, summing to 40 min.", "VASP, optB86b-vdW single point with band energies (18 atoms, 128 k-points, bands at 201 k-points, spin-polarised): 6.0 min on 32 vCPUs (Intel Xeon).", "Together these used 46 vCPU-hours."]}}